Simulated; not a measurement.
{"formula": "Ba3Ag2In4", "space_group": "C2/m", "property": "optical response and colour of a metal", "method": {"name": "r²SCAN", "program": "dft", "known_error": "In our tests on 21 metals, its reflectance near 633 nm missed the measured one by 4 percentage points in the median, but by 19 to 28 in copper, TiN and AuAl₂, and in an earlier test by 38 in VN."}, "notes": ["The spectrum is that of independent particles, without local fields or spin–orbit coupling. The free electrons' damping isn't calculated, but taken as 0.1 eV. The transitions between bands are smeared by 0.1 eV, and their lifetimes, which would smooth peaks and dips, are left out.", "A reflectance is a flat surface's at normal incidence, and the colour is that of its mirror reflection in daylight. They and ε are means over polarisations. The film is free-standing and has that mean ε, and the sunlight is AM1.5G. The sphere is far smaller than the wavelength, and a value for a range is a mean over photon energy. The dip is the lowest clear local minimum from 390 to 750 nm, and its place is only rough.", "r²SCAN puts the filled d bands of Ag too high, so any transitions from them begin too low, in a true metal by some tenths of an eV.", "The lowest plasmon is taken as the first energy at which ε₁ rises through zero with an ε₂ under 2, or under 5 if that zero is sharp. The strongest peak of energy loss can lie far higher. Over 8 eV ε₁ often grazes zero, so the plasmon can be many eV wide, and another zero could have counted. Its energy hasn't been tested against measurement."], "structure": {"cell": {"a": 11.621, "b": 5.145, "c": 9.983, "beta": 102.14}, "sites": [["Ba", "2a", 0, 0, 0], ["Ba", "4i", 0.3852, 0, 0.3041], ["Ag", "4i", 0.3171, 0, 0.6608], ["In", "4i", 0.115, 0, 0.4267], ["In", "4i", 0.2833, 0, 0.9284]], "relaxed_in": "r²SCAN", "starting_structure": "a calculated one from the Alexandria database"}, "values": {"unscreened_plasma_energy_of_free_electrons_eV": 2.41, "least_unscreened_plasma_energy_over_polarisations_eV": 1.93, "polarisation_of_plasmon_and_onset": "in the direction in which the crystal conducts best", "lowest_plasmon_eV": 9.43, "interband_onset_eV": null, "reflectance_percent": {"450 nm": 49, "550 nm": 52, "633 nm": 54, "650 nm": 55}, "permittivity_at_633_nm": {"ε1": -4.6, "ε2": 15}, "dip_in_reflectance": {"wavelength_nm": 480, "reflectance_percent": 48}, "interband_ε2": {"0.5 eV": 59, "0.75 eV": 48, "1 eV": 33, "1.25 eV": 27, "1.5 eV": 21, "2 eV": 14, "3 eV": 11, "5 eV": 3.7}, "plasmonic_quality_−ε1/ε2_at_633_nm": 0.31, "colour_CIELAB": {"L*": 78, "a*": 1, "b*": 4, "C*": 4}, "sunlight_absorbed_by_an_opaque_piece_percent": 43, "daylight_through_a_10_nm_film_percent": 34, "width_of_hyperbolic_range_eV": 0.0, "absorption_of_a_small_sphere_in_water_um2_per_um3": {"400 to 700 nm": 22, "700 to 1350 nm": 6.5}, "mean_interband_ε2_from_800_to_2500_nm": 36}, "ground_state": {"method": "r²SCAN", "program": "dft", "energy_above_hull_meV_per_atom": 88, "magnetic_order": "none"}, "notes_on_the_results": {"notes": ["The free electrons' plasma energy is 2.41 eV (2.8 along b, 2.4 at 33° from a and 1.9 at 45° from c). The plasmon is given for light polarised in the direction in which the crystal conducts best. With the transitions between bands, the lowest plasmon lies at 9.43 eV, where that polarisation's ε₁ rises through zero and ε₂, with the free electrons' part, is 0.76.", "For light polarised in the direction in which the crystal conducts best, the ε₂ of the transitions between bands is already over 1 at 0.3 eV, the lowest energy that is looked at, so no onset is given. A clear window, in which it stays under 1 just above the plasmon, is looked for only where the plasmon lies under 5 eV.", "At 633 nm, by axis, ε is −9.6 + 19i at 24° from a, −4.5 + 15i along b and 0.36 + 11i at 36° from c. Depending on the polarisation, the reflectance runs from 43 to 64%, a contrast of 22 points by the unrounded values.", "The absorption of a small sphere of it in water has no strong, clear peak between 0.5 and 5 eV, but rises to 113 μm² per μm³ by 5 eV. The sphere's plasmon needs ε₁ near −3.5 and a small ε₂.", "From 1.94 eV to 2.78 eV, ε₁ is negative for one polarisation and positive for another, and that is the widest of several such stretches. But to count as hyperbolic it has to be larger in size than ε₂ in both, and no such range is 0.05 eV wide. Within that stretch it comes nearest at 2.24 eV, where ε is −7.5 + 12i at 26° from a and 2.0 + 12i at 38° from c.", "The remaining notes are on the crystal's structure and ground state.", "Another structure of this formula, one from Alexandria in space group C2/m too but with its atoms arranged differently, lies 47 meV per atom below the crystal."]}, "run_times": {"this_property": ["r²SCAN single point with independent-particle optics (9 atoms, 200 k-points, 100-point k-mesh for the optics, 155 bands, k·p interpolation between the k-points): 3.4 min on 4 vCPUs (Intel Xeon)."]}}